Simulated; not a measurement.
{"formula": "Au5In", "space_group": "Cmmm", "property": "optical response and colour of a metal", "method": {"name": "r²SCAN", "program": "dft", "known_error": "In our tests on 21 metals, its reflectance near 633 nm missed the measured one by 4 percentage points in the median, but by 19 to 28 in copper, TiN and AuAl₂, and in an earlier test by 38 in VN."}, "notes": ["The spectrum is that of independent particles, without local fields or spin–orbit coupling. The free electrons' damping isn't calculated, but taken as 0.1 eV. The transitions between bands are smeared by 0.1 eV, and their lifetimes, which would smooth peaks and dips, are left out.", "A reflectance is a flat surface's at normal incidence, and the colour is that of its mirror reflection in daylight. They and ε are means over polarisations. The film is free-standing and has that mean ε, and the sunlight is AM1.5G. The sphere is far smaller than the wavelength, and a value for a range is a mean over photon energy.", "r²SCAN puts the filled d bands of Au too high, so any transitions from them begin too low, in a true metal by some tenths of an eV.", "The lowest plasmon is taken as the first energy at which ε₁ rises through zero with an ε₂ under 2, or under 5 if that zero is sharp."], "caution": "The crystal's structure or ground state is in some doubt; see the notes after the results.", "values": {"unscreened_plasma_energy_of_free_electrons_eV": 7.93, "least_unscreened_plasma_energy_over_polarisations_eV": 7.41, "polarisation_of_plasmon_and_onset": "along a", "lowest_plasmon_eV": null, "interband_onset_eV": null, "reflectance_percent": {"450 nm": 56, "550 nm": 67, "633 nm": 76, "650 nm": 77}, "permittivity_at_633_nm": {"ε1": -13, "ε2": 8.6}, "interband_ε2": {"0.5 eV": 48, "0.75 eV": 54, "1 eV": 19, "1.25 eV": 9.1, "1.5 eV": 5.9, "2 eV": 7.7, "3 eV": 7.3, "5 eV": 4.8}, "plasmonic_quality_−ε1/ε2_at_633_nm": 1.5, "colour_CIELAB": {"L*": 86, "a*": 2, "b*": 11, "C*": 11}, "sunlight_absorbed_by_an_opaque_piece_percent": 21, "daylight_through_a_10_nm_film_percent": 39, "width_of_hyperbolic_range_eV": 0.0, "absorption_of_a_small_sphere_in_water_um2_per_um3": {"400 to 700 nm": 26, "700 to 1350 nm": 1.7}, "mean_interband_ε2_from_800_to_2500_nm": 26}, "structure": {"cell": {"a": 4.149, "b": 12.497, "c": 4.186}, "sites": [["Au", "2a", 0, 0, 0], ["Au", "4i", 0, 0.3312, 0], ["Au", "4j", 0, 0.1648, 0.5], ["In", "2c", 0.5, 0, 0.5]], "relaxed_in": "r²SCAN", "starting_structure": "a calculated one from the Alexandria database"}, "ground_state": {"method": "r²SCAN", "program": "dft", "energy_above_hull_meV_per_atom": 6, "magnetic_order": "none"}, "notes_on_the_results": {"notes": ["The free electrons' plasma energy is 7.93 eV (8.3 along a, 7.4 along b and 8.0 along c). The plasmon is given for light polarised along a, where the crystal conducts best. That polarisation's ε₁ first rises through zero at 4.83 eV, but with an ε₂ of 4.9 that is too damped to count as a plasmon. With such a loss a zero counts only if its width is under a fifth of its energy, and this one's width is more than that energy. That polarisation has no plasmon up to 23 eV.", "Up to 8 eV, the mean ε₂ of the transitions between bands has a local peak of 7.7 at 2.4 eV. For light polarised along a, the ε₂ of the transitions between bands is already over 1 at 0.3 eV, the lowest energy that is looked at, so no onset is given.", "At 633 nm, depending on the polarisation, it reflects 75% along a, 78% along b and 75% along c, a contrast of 4 points by the unrounded values.", "The absorption of a small sphere of it in water has no strong, clear peak between 0.5 and 5 eV, but rises to 71 μm² per μm³ by 5 eV. The sphere's plasmon needs ε₁ near −3.5 and a small ε₂.", "From 4.84 eV to 4.99 eV, ε₁ is negative for one polarisation and positive for another, and that is the widest of several such stretches. But to count as hyperbolic it has to be larger in size than ε₂ in both, and no such range is 0.05 eV wide. Within that stretch it comes nearest at 4.92 eV, where ε is 0.11 + 4.9i along a, −0.11 + 4.7i along b and −0.02 + 4.9i along c.", "The remaining notes are on the crystal's structure and ground state.", "The crystal's relaxation began in space group P2/m with 6 atoms in the primitive cell, and ended within 0.03 Å of the higher symmetry of space group Cmmm.", "Another structure of this formula, one from Alexandria in space group R32, lies 6 meV per atom below the crystal."]}, "run_times": {"this_property": ["r²SCAN single point with independent-particle optics (6 atoms, 576 k-points, 89 bands, k·p interpolation between the k-points): 95 s on 4 vCPUs (Intel Xeon)."]}}